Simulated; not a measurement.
{"material": "BaGeO₃/LaScO₃ on KTaO₃(001)", "family": "junctions of perovskite oxides", "design": {"substrate": "KTaO3", "face": "001", "first": "BaGeO3", "second": "LaScO3"}, "method": "PAW at 520 eV. Each layer is relaxed in r²SCAN as a strained bulk crystal. Its band edges are those of a dielectric-dependent hybrid, which is PBE0 with its share of exact exchange set once to the inverse of the layer's electronic permittivity in r²SCAN. r²SCAN adds the shifts from a finer k-mesh and from spin–orbit coupling. The potentials at the atoms of an r²SCAN superlattice line up the two layers, whose middles are held while the interfaces relax, and the barriers are the mean of its two interfaces'.", "check_against_measurements": {"summary": "The barrier for holes was compared with five measured junctions (Schafranek et al., 2011; Treske et al., 2015; Baniecki et al., 2017; Kim et al., 2019; Hoffmann et al., 2026), which are too few for a verdict. Two of the five are photoemission values that their authors think 0.3 and 0.4 eV too small, and two more junctions were left out since laboratories disagree. Its mean error was 0.58 eV in a value, more than the measured values' mean size of 0.34 eV, and 0.43 eV in a change between two junctions, which beats predicting no change (0.73 eV) only through one of the five. Two barriers calculated as 1.1 eV were measured as 0.16 and 0.30 eV, and one calculated as −0.54 eV as 0.15 eV. HSE06, which hadn't been chosen beforehand, did better on the same five, with 0.37 eV in a value and 0.16 eV in a change. The barrier for electrons did worse than predicting no change, with a mean error of 1.2 eV on six junctions, whose values were derived from valence offsets and gaps, or from tunnelling fits that their authors call underestimates (Kim et al., 2017 and 2019; Cho et al., 2021). Alloys and the gaps are unchecked.", "properties": {"barrier for holes": {"bar": "missed, with too few cases, an error in a change of 0.43 eV, against a bar of 0.35 and 0.73 for predicting no change, and an error in a value of 0.58 eV, against a bar of 0.17", "least_change_taken_as_resolved": "0.75 eV"}}, "failed": {"barrier for electrons": "an error in a change of 0.83 eV, against a bar of 0.13 and 0.27 for predicting no change"}}, "no_result": "A layer has next to no gap in r²SCAN, so it has no permittivity to set the hybrid by.", "run_times": ["r²SCAN relaxation of a strained layer in the DFT code, 4 runs (20 atoms): 46 to 74 s each on 16 vCPUs (AMD EPYC, Intel Xeon).", "r²SCAN bands and permittivity of a strained layer in the DFT code, with no result: 14 s on 16 vCPUs (Intel Xeon).", "r²SCAN bands and permittivity of a strained layer in the DFT code (20 atoms): 118 s on 16 vCPUs (Intel Xeon).", "r²SCAN relaxation of the superlattice (120 atoms): 399 s on 16 vCPUs (Intel Xeon)."]}